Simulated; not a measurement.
{"formula": "Ce2AcUS8", "space_group": "Pmmm", "property": "band gap", "method": {"name": "HSE06, without phonons or spin–orbit coupling", "program": "dft", "known_error": "We have no test on such magnets, and in our tests on four magnetic dioxides of actinides HSE06 missed the measured gap by 0.3 eV on average."}, "notes": ["Whether the gap is direct is judged in the zone of the magnetic cell, which is twice as large as the crystal's primitive cell and folds its bands.", "Spin–orbit coupling, which is left out, splits a partly filled f shell, and may change this gap markedly.", "The remaining notes are on the crystal's structure and ground state.", "r²SCAN leaves the 4f electron of trivalent Ce at the Fermi level, which can make an insulator a metal. A partly filled 4f shell has several states in r²SCAN, and a calculation can end in one that is up to 0.1 eV per atom above the lowest.", "A partly filled 5f shell has several states in r²SCAN, and a calculation can end in one that is up to 0.1 eV per atom above the lowest, with another gap and another ranking of the magnetic orders.", "The ground state's moments on uranium are the spins alone, without the orbital moments that spin–orbit coupling brings. The real moments on uranium, and their order, may be quite different, or they may vanish.", "r²SCAN puts the filled 5f levels of uranium too high and the empty ones too low, so the real gap may be much wider than r²SCAN's.", "r²SCAN can choose the wrong magnetic order, or give one to a crystal that really has none."], "caution": "The crystal's structure or ground state is in some doubt; see the notes after the results.", "values": {"band_gap_eV": 1.36, "gap_type": "direct", "least_direct_gap_eV": 1.36, "band_gap_with_spin_orbit_eV": null}, "structure": {"cell": {"a": 4.834, "b": 6.642, "c": 9.104}, "sites": [["Ce", "2q", 0, 0, 0.255], ["Ac", "1f", 0.5, 0.5, 0], ["U", "1h", 0.5, 0.5, 0.5], ["S", "2m", 0, 0.2344, 0], ["S", "2n", 0, 0.271, 0.5], ["S", "4v", 0.5, 0.2407, 0.2739]], "relaxed_in": "r²SCAN", "starting_structure": "a calculated one from the Alexandria database"}, "ground_state": {"method": "r²SCAN", "program": "dft", "energy_above_hull_meV_per_atom": 76, "band_gap_eV": 0.41, "band_gap_with_spin_orbit_eV": 0.3, "magnetic_order": "antiferromagnetic"}, "notes_on_the_results": {"notes": ["HSE06 with spin–orbit coupling isn't set up here for magnets. The change that the coupling makes in r²SCAN would leave a gap of 1.25 eV, but what it does to this partly filled shell there needn't hold in HSE06.", "The remaining notes are on the crystal's structure and ground state.", "Its Ce comes out tetravalent, with no moment, which is doubtful in a compound without N, O, F or Cl: in our tests Ce was trivalent in all 30 such compounds that had a gap and a measured structure, though most of their formulas ask for that. So the real crystal, if it exists, may have moments on Ce, and then a narrower gap or none, whatever the method's usual error."]}, "run_times": {"this_property": ["HSE06 single point with band energies, 2 runs (24 atoms, 8 k-points, bands at 1 k-point, spin-polarised): 8.4 to 10 min each on 32 vCPUs (Intel Xeon).", "PBEsol+U single point, 2 runs (24 atoms, 8 k-points, spin-polarised): 77 s to 4.4 min each on 4 vCPUs (Intel Xeon).", "PBEsol+U search for the lowest filling of the orbitals (24 atoms, 8 k-points, spin-polarised, light settings): 10 min on 4 vCPUs (Intel Xeon).", "Together these used 11 vCPU-hours."]}}